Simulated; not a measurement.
{"formula": "Sc2Zr2Co3", "space_group": "I2_13", "property": "magnetic ground state among collinear orders", "method": {"name": "r²SCAN", "program": "dft", "known_error": "On metals of V to Ni other than oxides and halides in our tests, it told rightly whether a magnet has a net moment or is an antiferromagnet in 82 of 96, made strong magnets' net moments 14% too large on average, and gave moments to 13 of 22 that have no magnetic order. Its competing phases and elements may have used any of our builds. Put on one zero, their energies agreed within 0.13 meV per atom in nine of ten, but about one magnetic run in fifty ended in another state."}, "notes": ["The moments are spins alone, and a site's is that within a sphere whose radius is about 0.4 of its atom's shortest bond.", "r²SCAN puts the magnetic metals Cr, Fe and Co too low in energy beside many of their compounds, so one that has been made can seem unstable, most of all where that element is among its competing phases.", "Plain r²SCAN's moments in the antiferromagnetic metals that we tested were about right where the measured ones are large, but 1 to 2 μB too high where those are about 2 μB or less. Plain r²SCAN also gives moments, small or large, to many metals that have no magnetic order."], "caution": "Some of these results are doubtful; see the notes after them.", "values": {"magnetic_order": "antiferromagnetic", "kind_of_order_is_decided_in_this_method": false, "net_moment_μB_per_formula_unit": 0.0, "site_moments_μB": {"Sc": [0.11, -0.11, 0.04, -0.04, 0.0], "Zr": [0.04, -0.04], "Co": {"from": -0.68, "to": 0.68}}, "list_of_orders": [{"order": "spins opposed in 1/4 of the Co–Co pairs at 3.08 Å, half at 4.98 Å and 1/4 at 5.03 Å (0.4 to 0.6 μB on only 5/6 of the Co)", "energy_meV_per_magnetic_atom": -0.4}, {"order": "parallel spins (0.4 μB on Co)", "energy_meV_per_magnetic_atom": 0}, {"order": "spins opposed in half of the Co–Co pairs at 3.08 Å, half at 4.98 Å and none at 5.03 Å (0.2 to 0.6 μB on Co)", "energy_meV_per_magnetic_atom": 1.0}, {"order": "spins opposed in half of the Co–Co pairs at 3.08 Å, half at 4.98 Å and all at 5.03 Å (0.4 μB on Co)", "energy_meV_per_magnetic_atom": 2.9}]}, "structure": {"cell": {"a": 7.842}, "sites": [["Sc", "8a", 0.3126, 0.3126, 0.3126], ["Zr", "8a", 0.0406, 0.0406, 0.0406], ["Co", "12b", 0.2991, 0, 0.25]], "relaxed_in": "r²SCAN", "starting_structure": "a calculated one from the Alexandria database"}, "ground_state": {"method": "r²SCAN", "program": "dft", "energy_above_hull_meV_per_atom": 193}, "notes_on_the_results": {"notes": ["By their coarse meshes of k-points, the list's energies can be several meV off.", "The magnetic order is undecided, since the lowest states are too close to rank with confidence. One of them has a net moment of 0.4 μB per formula unit, and the values are for another. Spins are opposed in 1/4 of the Co–Co pairs at 3.08 Å and in 3/4 at 4.00 Å. DFT often gives a metal weak moments that the real one lacks, so this one's may not be real.", "This is the lowest state found from ten collinear starts. The list's distances and energies, per magnetic atom, are from rougher runs with fewer k-points, on the structure relaxed from parallel spins. The order that ends lowest has 1/3 at 3.08 Å, half at 4.98 Å and 1/3 at 5.03 Å opposed. With the two compared states relaxed and with the full k-points, this state lies 1.2 meV per magnetic atom below parallel spins. The list leaves out the state without moments, which lies at +4.2. The atoms that count as magnetic here are 5/6 of the Co.", "In its magnetic order, a distortion strains the crystal by up to 0.4% and shifts atoms by up to 0.03 Å, which is averaged out in the structure that is given."]}}